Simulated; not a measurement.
{"series": "Guests put into the same voids of amorphous Zr₄₁Si₁₁N₄₈, in which only the guest changes", "guest": "B", "host": "amorphous Zr₄₁Si₁₁N₄₈", "what": "One extra B atom, put in turn into each cell's roomiest void and the roomiest that lies 4.5 Å or more from that, and the lowest way that was found out of the place in which it comes to rest. That can be the site of a host atom, which it has pushed away. These are single hops, often uphill or with neighbours moving too, and not a path across the film.", "method": "Plane-wave PAW DFT in our DFT code, in neutral cells at the host's own lattice, with a Gaussian smearing of 0.1 eV and no vibrational terms. r²SCAN relaxed the atoms to about 0.025 eV/Å, and ran climbing-image elastic bands to 0.06, at the one k-point (¼, ¼, ¼) and without the program's default test that a top has only one unstable direction. Its energies are single points with a search for lower electronic states, on a shifted 2×2×2 mesh, with a smooth cutoff centred on 510 eV, and are extrapolated to no smearing. PBEsol and RPBE have the same structures, scaled to the host's volume in that functional, with no relaxation or search of their own, so a very low barrier can come out negative. They start from r²SCAN's state, or for a foreign guest from V to Ni afresh, with a moment on it.", "search": "The learned potential PET-MAD-S 1.6 let the guest fall, up to six times, to any lower state that it found within 2 Å or behind a barrier under 0.3 eV. It then pulled it in up to 16 directions until it rested in a well 2 Å or more away, and relaxed up to six of those paths. r²SCAN ran up to four of the lowest. From r²SCAN's start, another learned potential then made bands to up to 32 points around the guest, and r²SCAN ran up to three of the lowest. Where r²SCAN met a lower start, both searches proposed again from there, for up to six rounds in all. r²SCAN's lowest band from the last start that moves the guest 1.8 Å or more is given, with any that ends in a well preferred.", "definitions": "The solution energy is the cell's with the guest, less the host's and that of an atom of the guest's element. Where the host relaxed to a lower state once the guest was taken out, that state is the reference (host_settled_by_eV). The barrier is the path's top over its start, and the top over the element is the sum of those two. Any settling of the glass along the path counts in its top and end. An element's reference is its crystal, relaxed in each functional: α-rhombohedral B. A rate is (kT/h) exp(−barrier/kT), with that prefactor assumed, for a guest that is already at the start. It ignores the hop back, and so is no rate of diffusion. Neighbours lie within 0.45 Å of the sum of the two covalent radii. Charges and volumes are Bader's, and are null where the program warned of unstable basins at or beside the guest, and for Be, whose charges proved erratic. Moments are Hirshfeld's, and in a host that is otherwise no magnet a small one on the cell alone may be an artefact. atoms_near lists those within 3.6 Å of the guest, by their x, y and z from it in Å. band is at the one k-point, and gives each image's distance of the guest from its start in Å, and its energy in eV. Of the other bands, an unfinished one was usually stopped as too high, so its top is no saddle, and one to no well ends under 0.05 eV below its top. band's_warnings are the program's own codes. estimated_change_at_a_relaxed_volume_eV comes from the pressures and the bulk modulus, and isn't included in any value.", "lab_check": "This missed its check. It rests on three loose measurements of Cu's activation energy, with a mark of 25% on average. The last probably includes the energy of solution, and our mean top over the element is 58% under it. We found no value that we could use for amorphous Ta–N, Ta–Si–N, Ti–Si–N, W–N or a carbide. In 32 scored cases in metallic glasses the same barrier was on average 53% off, and too low in all. So these single hops' barriers and rates shouldn't be taken for those of long-range diffusion. No solution energy was checked.", "known_errors": "Sites differ, so in nitrides and carbides a case's mean solution energy has a standard error of about 0.24 eV (34% of its typical size), and its mean barrier one of 0.23 eV (18%). In other hosts those are 0.16 eV (26%) and 0.18 eV (16%). A missed path leaves a barrier too high, and a missed site leaves a solution energy too high and usually its barrier too low. A settling of the glass that no run exposed counts as binding, and leaves a solution energy too low. The later rounds of the search lowered the first round's top by over 0.1 eV in 161 of 791 voids. In 5% of hops the motion across the top is chiefly the host's, so the barrier of the guest's own step may differ. In 15 cases, a search twice as hard from another seed moved 90 solution energies by a mean of 0.24 eV (31% of their mean size): 22 down and 14 up by over 0.1 eV, and at worst by 2.0. It moved 88 barriers by a mean of 0.29 eV (22% of their mean size): 22 down and 24 up by over 0.1 eV, and at worst by 2.5. It moved those 15 cases' mean barriers by a mean of 0.16 eV (12% of their mean size). Going from the one k-point to the mesh moved 1309 barriers of voids and vacancies by a mean of 0.05 eV (5% of their mean size), and a 3×3×3 mesh then moved 16 voids' barriers by a mean of 0.02 eV (1% of their mean size). VASP's r²SCAN, on the same structures, differed from 23 barriers by a mean of 0.005 eV (0.5% of their mean size). The test of a top's order left 13 voids' barriers unchanged, 12 of them in metallic glasses. Three more, in trial cells of nitrides, gave no comparison, as the repeat found a lower start. No larger cell was tried.", "the_host": {"cells": "3 periodic cells with no surface, chosen from four or five for a low energy and no strong Bragg peak, though so small a cell can be partly ordered or demixed. Learned potentials quenched them from the melt (NEP89, under 1 GPa, at about 100 and 500 K/ps; PET-MAD-S 1.6 at about 200 K/ps), with springs to keep hot anions from pairing. The learned PET-MAD-S 1.6 annealed each briefly and kept whichever of 430 or more local disturbances, swaps of unlike atoms among them, lowered it, and r²SCAN relaxed it to about zero stress. Such a glass can still settle further, and a deposited film can be more porous, less pure or crystalline.", "atoms_in_a_cell": {"N": 54, "Si": 12, "Zr": 46}, "in_r²SCAN_without_spin": {"density_g_cm3": 5.44, "one_cell's_rough_bulk_modulus_GPa": 140, "states_at_the_Fermi_level_per_eV_and_atom": 0.15}}, "over_the_voids": {"solution_energy_eV": {"count": 6, "mean": {"r²SCAN": 0.51, "PBEsol": 0.33, "RPBE": 0.58}, "r²SCAN's_range": [-0.51, 1.53], "r²SCAN's_standard_error": 0.31, "methods'_agreement_beyond_0.05_eV": {"on_each_member's_sign": {"agree": 6, "disagree": 0}, "on_each_pair's_order": {"agree": 14, "disagree": 0, "too_close_to_tell": 1}}}, "barrier_eV": {"count": 6, "mean": {"r²SCAN": 1.06, "PBEsol": 1.13, "RPBE": 1.01}, "r²SCAN's_range": [0.38, 1.74], "r²SCAN's_standard_error": 0.19, "methods'_agreement_beyond_0.05_eV": {"on_each_member's_sign": {"agree": 6, "disagree": 0}, "on_each_pair's_order": {"agree": 14, "disagree": 0, "too_close_to_tell": 1}}}, "top_over_the_element_eV": {"count": 6, "mean": {"r²SCAN": 1.57, "PBEsol": 1.46, "RPBE": 1.59}, "r²SCAN's_range": [0.81, 2.54], "r²SCAN's_standard_error": 0.24, "methods'_agreement_beyond_0.05_eV": {"on_each_member's_sign": {"agree": 6, "disagree": 0}, "on_each_pair's_order": {"agree": 14, "disagree": 0, "too_close_to_tell": 1}}}}, "voids": [{"cell": 1, "solution_energy_eV": {"r²SCAN": 1.53, "PBEsol": 1.38, "RPBE": 1.56}, "barrier_eV": {"r²SCAN": 1.01, "PBEsol": 1.04, "RPBE": 0.95}, "top_over_the_element_eV": {"r²SCAN": 2.54, "PBEsol": 2.43, "RPBE": 2.51}, "end_over_start_eV": {"r²SCAN": -0.53, "PBEsol": -0.37, "RPBE": -0.54}, "log10_of_the_hop's_rate_per_s": {"100 °C": {"r²SCAN": -0.7, "PBEsol": -1.2, "RPBE": 0.1, "spread": 1.3}, "400 °C": {"r²SCAN": 5.6, "PBEsol": 5.3, "RPBE": 6.1, "spread": 0.8}}, "in_r²SCAN": {"start's_distance_from_the_void_Å": 0.8, "at_the_start": {"neighbours": {"N": {"count": 1, "shortest_Å": 1.49, "mean_Å": 1.49}, "Zr": {"count": 5, "shortest_Å": 2.39, "mean_Å": 2.56}}, "charge_e": -0.34, "volume_Å³": 14.7, "moment_μB": 0.0, "atoms_near": "N 0.90 -1.17 -0.18; Zr -1.78 1.52 -0.48; Zr -0.62 -1.04 -2.08; Zr 2.18 0.49 -0.92; Zr -0.62 -2.42 0.86; N 0.05 -1.11 2.48; Zr 2.01 -0.79 1.99; N -1.96 1.85 1.58; Zr -1.62 0.12 2.70; N -1.62 -2.64 -1.03; N -2.69 -0.07 -1.85; N -2.62 -1.42 1.40; N 3.16 1.04 0.84; Si 0.74 1.52 -3.00"}, "host_atoms_displaced_over_1_Å_at_the_start": {"N": 1, "Zr": 1}, "rise_in_the_cell's_pressure_on_insertion_GPa": 0.32, "estimated_change_at_a_relaxed_volume_eV": {"solution_energy": 0.0, "barrier": 0.0}, "at_the_top": {"neighbours": {"Si": {"count": 1, "shortest_Å": 2.16, "mean_Å": 2.16}, "Zr": {"count": 3, "shortest_Å": 2.3, "mean_Å": 2.33}}, "charge_e": -1.11, "volume_Å³": 17.0, "moment_μB": 0.0, "atoms_near": "N 0.77 -1.90 0.66; Si 0.65 0.74 -1.92; Zr 2.25 -0.46 -0.04; Zr -0.81 -1.80 -1.19; Zr -2.17 0.94 0.35; N -1.14 2.88 0.47; N -2.92 -0.82 -0.93; N -2.11 1.04 2.40; Si 1.93 2.70 -1.07; N 3.02 0.30 1.75"}, "moving_most_across_the_top": "the guest", "at_the_end": {"neighbours": {"Si": {"count": 1, "shortest_Å": 1.93, "mean_Å": 1.93}, "Zr": {"count": 5, "shortest_Å": 2.36, "mean_Å": 2.51}}, "charge_e": -2.01, "volume_Å³": 18.4, "moment_μB": 0.0}, "jump_Å": 2.32, "neighbours_left_behind": 3, "other_atoms_that_moved_over_1_Å": [], "band": [[0.0, 0.0], [0.3, 0.1], [0.7, 0.37], [1.2, 1.03], [1.6, 0.47], [2.0, -0.26], [2.3, -0.55]], "other_bands'_tops_eV": ["1.03", "1.03", "1.03", "1.32 (unfinished)"], "moved_with_spin": false, "rise_in_the_cell's_pressure_from_start_to_top_GPa": -0.06}}, {"cell": 1, "solution_energy_eV": {"r²SCAN": 0.31, "PBEsol": 0.23, "RPBE": 0.45}, "barrier_eV": {"r²SCAN": 0.98, "PBEsol": 1.06, "RPBE": 0.93}, "top_over_the_element_eV": {"r²SCAN": 1.3, "PBEsol": 1.3, "RPBE": 1.38}, "end_over_start_eV": {"r²SCAN": -0.12, "PBEsol": -0.22, "RPBE": -0.11}, "log10_of_the_hop's_rate_per_s": {"100 °C": {"r²SCAN": -0.4, "PBEsol": -1.4, "RPBE": 0.3, "spread": 1.7}, "400 °C": {"r²SCAN": 5.8, "PBEsol": 5.2, "RPBE": 6.2, "spread": 1.0}}, "in_r²SCAN": {"start's_distance_from_the_void_Å": 1.8, "at_the_start": {"neighbours": {"N": {"count": 1, "shortest_Å": 1.53, "mean_Å": 1.53}, "Si": {"count": 1, "shortest_Å": 2.18, "mean_Å": 2.18}, "Zr": {"count": 4, "shortest_Å": 2.41, "mean_Å": 2.55}}, "charge_e": -0.44, "volume_Å³": 13.1, "moment_μB": 0.0, "atoms_near": "N -0.96 -0.25 -1.17; Si -0.30 -1.11 1.85; Zr -2.11 1.11 0.35; Zr 0.84 1.73 1.60; Zr 2.46 -0.76 -0.28; Zr -0.53 -2.59 -0.47; Si 0.04 -0.88 -2.55; N 1.19 -1.90 -1.78; N 2.64 0.64 1.29; N -1.33 2.09 2.13; Zr -1.17 1.73 -2.52; N 0.34 0.51 -3.46"}, "host_atoms_displaced_over_1_Å_at_the_start": {}, "rise_in_the_cell's_pressure_on_insertion_GPa": -0.08, "estimated_change_at_a_relaxed_volume_eV": {"solution_energy": 0.0, "barrier": 0.0}, "at_the_top": {"neighbours": {"Si": {"count": 1, "shortest_Å": 1.94, "mean_Å": 1.94}, "Zr": {"count": 4, "shortest_Å": 2.42, "mean_Å": 2.54}}, "charge_e": -1.52, "volume_Å³": 17.6, "moment_μB": 0.0, "atoms_near": "Si -0.98 -0.89 1.42; N 2.05 0.91 0.51; Zr 2.07 -0.50 -1.15; Zr 0.38 2.20 1.00; Zr -0.98 -2.13 -1.07; Zr -2.39 1.20 -0.38; N -1.66 -0.01 -2.13; N 0.66 -1.59 -2.54; N -1.78 2.33 1.38; Si -0.52 -0.62 -3.34; Zr 1.37 -2.84 1.36"}, "moving_most_across_the_top": "the guest", "at_the_end": {"neighbours": {"N": {"count": 1, "shortest_Å": 1.5, "mean_Å": 1.5}, "Si": {"count": 1, "shortest_Å": 2.08, "mean_Å": 2.08}, "Zr": {"count": 4, "shortest_Å": 2.41, "mean_Å": 2.55}}, "charge_e": -0.51, "volume_Å³": 13.8, "moment_μB": 0.0}, "jump_Å": 2.5, "neighbours_left_behind": 3, "other_atoms_that_moved_over_1_Å": [], "band": [[0.0, 0.0], [0.4, 0.56], [0.9, 0.98], [1.3, 0.43], [1.7, 0.37], [2.2, -0.01], [2.5, -0.15]], "other_bands'_tops_eV": ["0.98", "0.98", "1.36 (unfinished)", "1.38 (unfinished)"], "moved_with_spin": false, "rise_in_the_cell's_pressure_from_start_to_top_GPa": 0.09}}, {"cell": 2, "solution_energy_eV": {"r²SCAN": -0.1, "PBEsol": -0.3, "RPBE": -0.05}, "barrier_eV": {"r²SCAN": 1.74, "PBEsol": 1.69, "RPBE": 1.62}, "top_over_the_element_eV": {"r²SCAN": 1.64, "PBEsol": 1.39, "RPBE": 1.57}, "end_over_start_eV": {"r²SCAN": 0.85, "PBEsol": 0.99, "RPBE": 0.87}, "log10_of_the_hop's_rate_per_s": {"100 °C": {"r²SCAN": -10.7, "PBEsol": -9.9, "RPBE": -9.0, "spread": 1.7}, "400 °C": {"r²SCAN": 0.1, "PBEsol": 0.5, "RPBE": 1.0, "spread": 0.9}}, "in_r²SCAN": {"start's_distance_from_the_void_Å": 2.2, "at_the_start": {"neighbours": {"N": {"count": 2, "shortest_Å": 1.5, "mean_Å": 1.52}, "Si": {"count": 1, "shortest_Å": 2.12, "mean_Å": 2.12}, "Zr": {"count": 4, "shortest_Å": 2.51, "mean_Å": 2.61}}, "charge_e": 0.61, "volume_Å³": 7.7, "moment_μB": 0.0, "atoms_near": "N -1.18 0.68 0.62; N 0.80 -1.04 0.82; Si 1.28 0.69 -1.55; Si 2.36 -0.12 0.50; Zr -1.34 -1.46 1.54; Zr 0.39 -2.15 -1.23; Zr -2.19 0.05 -1.47; Zr -0.07 1.75 2.15; N 2.33 1.45 1.25; N -0.97 -1.15 -2.68; N -3.34 -1.06 0.77"}, "host_atoms_displaced_over_1_Å_at_the_start": {}, "rise_in_the_cell's_pressure_on_insertion_GPa": 0.09, "estimated_change_at_a_relaxed_volume_eV": {"solution_energy": 0.0, "barrier": 0.0}, "at_the_top": {"neighbours": {"N": {"count": 1, "shortest_Å": 1.38, "mean_Å": 1.38}, "Si": {"count": 1, "shortest_Å": 1.99, "mean_Å": 1.99}, "Zr": {"count": 3, "shortest_Å": 2.52, "mean_Å": 2.84}}, "charge_e": 0.52, "volume_Å³": 9.5, "moment_μB": 0.0, "atoms_near": "N -0.77 -0.28 1.11; Si 1.75 -0.40 -0.87; N -1.34 0.60 -1.55; Zr -2.03 -1.37 -0.58; Zr 0.31 0.52 2.91; Zr -1.80 2.35 -0.59; N -0.59 -2.44 -1.75; Si 2.61 -1.48 1.28; N 2.57 0.10 2.01; N 1.25 -2.57 1.63; Si 1.38 2.91 -1.20; Zr -0.78 -2.51 2.41; N 0.12 2.59 2.45"}, "moving_most_across_the_top": "N, 2.1 Å from the guest", "at_the_end": {"neighbours": {"N": {"count": 1, "shortest_Å": 1.45, "mean_Å": 1.45}, "Si": {"count": 1, "shortest_Å": 2.03, "mean_Å": 2.03}, "Zr": {"count": 3, "shortest_Å": 2.4, "mean_Å": 2.64}}, "charge_e": -0.15, "volume_Å³": 11.6, "moment_μB": 0.0, "cell's_moment_μB": 0.3}, "jump_Å": 2.98, "neighbours_left_behind": 5, "other_atoms_that_moved_over_1_Å": [], "band": [[0.0, 0.0], [0.4, 0.63], [1.0, 1.06], [1.6, 1.78], [1.8, 1.04], [1.8, 1.34], [2.2, 1.57], [2.7, 1.18], [3.0, 1.0], [3.0, 0.94]], "other_bands'_tops_eV": ["1.86", "2.06", "1.89 (to no well)", "1.89 (to no well)", "1.91 (unfinished)"], "proposed_paths_that_gave_no_band": 1, "moved_with_spin": false, "rise_in_the_cell's_pressure_from_start_to_top_GPa": -0.03}}, {"cell": 2, "solution_energy_eV": {"r²SCAN": 0.91, "PBEsol": 1.03, "RPBE": 1.1}, "barrier_eV": {"r²SCAN": 0.9, "PBEsol": 0.87, "RPBE": 0.83}, "top_over_the_element_eV": {"r²SCAN": 1.81, "PBEsol": 1.9, "RPBE": 1.93}, "end_over_start_eV": {"r²SCAN": 0.26, "PBEsol": -0.09, "RPBE": 0.03}, "log10_of_the_hop's_rate_per_s": {"100 °C": {"r²SCAN": 0.8, "PBEsol": 1.2, "RPBE": 1.7, "spread": 0.9}, "400 °C": {"r²SCAN": 6.4, "PBEsol": 6.6, "RPBE": 6.9, "spread": 0.5}}, "in_r²SCAN": {"start's_distance_from_the_void_Å": 0.5, "at_the_start": {"neighbours": {"Si": {"count": 2, "shortest_Å": 1.9, "mean_Å": 1.95}, "Zr": {"count": 3, "shortest_Å": 2.6, "mean_Å": 2.62}}, "charge_e": -2.06, "volume_Å³": 18.3, "moment_μB": 0.0, "cell's_moment_μB": 0.6, "atoms_near": "Si -0.91 0.43 -1.62; Si -0.62 -0.98 1.61; Zr -1.46 1.58 1.47; Zr 1.75 -1.87 0.46; Zr 2.44 0.98 -0.23; N 2.43 -0.05 1.52; N -0.68 2.06 -2.13; N 2.68 -0.96 -1.38; Si -0.08 3.09 -0.81; N -2.07 -0.56 -2.41; N 1.47 2.89 0.00; N 0.55 -3.14 -0.89; N 0.35 2.07 2.64; N -3.34 0.75 0.23; Zr -1.38 -2.62 -1.77; N -2.42 -2.59 0.14; N -1.47 3.24 0.21"}, "host_atoms_displaced_over_1_Å_at_the_start": {"Si": 1}, "rise_in_the_cell's_pressure_on_insertion_GPa": 0.06, "estimated_change_at_a_relaxed_volume_eV": {"solution_energy": 0.0, "barrier": 0.0}, "at_the_top": {"neighbours": {"Si": {"count": 1, "shortest_Å": 1.94, "mean_Å": 1.94}, "Zr": {"count": 3, "shortest_Å": 2.42, "mean_Å": 2.48}}, "charge_e": -1.44, "volume_Å³": 17.4, "moment_μB": 0.0, "cell's_moment_μB": 0.4, "atoms_near": "Si -0.87 -1.05 1.39; Zr 2.12 0.90 -0.73; N 2.18 -0.03 1.09; Zr 1.54 -1.95 0.13; Zr -1.65 1.53 1.13; Si -0.73 0.45 -2.96; N 0.16 2.06 2.29; N 1.27 2.88 -0.39; Zr 1.30 0.40 2.87; N 2.51 -1.05 -1.74; Si -0.29 3.09 -1.17; N 0.31 -3.12 -1.25; N -0.94 2.14 -2.50; N -3.45 0.69 -0.12; N -2.14 -0.62 -2.77; N -1.65 3.20 -0.12"}, "moving_most_across_the_top": "the guest", "at_the_end": {"neighbours": {"N": {"count": 2, "shortest_Å": 1.46, "mean_Å": 1.47}, "Si": {"count": 1, "shortest_Å": 2.08, "mean_Å": 2.08}, "Zr": {"count": 3, "shortest_Å": 2.46, "mean_Å": 2.6}}, "charge_e": 0.87, "volume_Å³": 8.2, "moment_μB": 0.0, "cell's_moment_μB": 0.3}, "jump_Å": 2.7, "neighbours_left_behind": 3, "other_atoms_that_moved_over_1_Å": ["Si 1.2"], "band": [[0.0, 0.0], [0.1, 0.41], [0.4, 0.87], [1.0, 0.36], [1.3, 0.48], [1.8, 0.16], [1.9, 0.46], [2.3, -0.04], [2.2, 0.61], [2.5, 0.52], [2.7, 0.2]], "band's_warnings": ["neb_end_point"], "other_bands'_tops_eV": ["0.90", "1.21", "1.17 (unfinished)", "1.21 (unfinished)", "1.35 (unfinished)"], "moved_with_spin": false, "rise_in_the_cell's_pressure_from_start_to_top_GPa": -0.01}}, {"cell": 3, "solution_energy_eV": {"r²SCAN": -0.51, "PBEsol": -0.9, "RPBE": -0.45}, "barrier_eV": {"r²SCAN": 1.32, "PBEsol": 1.57, "RPBE": 1.34}, "top_over_the_element_eV": {"r²SCAN": 0.81, "PBEsol": 0.67, "RPBE": 0.89}, "end_over_start_eV": {"r²SCAN": 1.24, "PBEsol": 1.54, "RPBE": 1.3}, "log10_of_the_hop's_rate_per_s": {"100 °C": {"r²SCAN": -5.0, "PBEsol": -8.4, "RPBE": -5.2, "spread": 3.4}, "400 °C": {"r²SCAN": 3.2, "PBEsol": 1.4, "RPBE": 3.1, "spread": 1.8}}, "host_settled_by_eV": {"r²SCAN": 0.12}, "in_r²SCAN": {"start's_distance_from_the_void_Å": 1.0, "at_the_start": {"neighbours": {"N": {"count": 3, "shortest_Å": 1.48, "mean_Å": 1.49}, "Zr": {"count": 2, "shortest_Å": 2.74, "mean_Å": 2.84}}, "charge_e": 2.22, "volume_Å³": 2.1, "moment_μB": 0.0, "atoms_near": "N 1.18 -0.05 -0.88; N 0.07 0.25 1.47; N -1.27 -0.35 -0.73; Si -0.84 -1.04 2.22; Si 2.65 0.65 -0.13; Zr -1.87 1.78 -0.93; Zr -0.38 -0.80 -2.79; N -0.92 -2.61 1.38; Zr -2.70 -1.72 -0.03; Si 0.32 3.20 -0.10; Zr 2.26 -2.08 -1.09; Zr -1.06 2.31 2.29; N -2.59 -0.93 2.05; Zr 1.59 2.04 -2.31; N -2.80 2.00 0.98"}, "host_atoms_displaced_over_1_Å_at_the_start": {"N": 3}, "rise_in_the_cell's_pressure_on_insertion_GPa": -0.09, "estimated_change_at_a_relaxed_volume_eV": {"solution_energy": 0.0, "barrier": 0.0}, "at_the_top": {"neighbours": {"N": {"count": 1, "shortest_Å": 1.44, "mean_Å": 1.44}, "Si": {"count": 1, "shortest_Å": 2.04, "mean_Å": 2.04}, "Zr": {"count": 2, "shortest_Å": 2.58, "mean_Å": 2.63}}, "charge_e": 0.17, "volume_Å³": 12.6, "moment_μB": 0.0, "atoms_near": "N -1.02 0.52 0.87; N 0.09 0.32 -2.00; Si 1.47 0.94 -1.05; Zr 0.99 1.78 1.58; Si -2.03 -0.80 1.43; Zr 0.97 -1.73 -1.81; N -2.15 -2.37 0.62; N -2.92 -0.19 -1.97"}, "moving_most_across_the_top": "N, 2.0 Å from the guest", "at_the_end": {"neighbours": {"N": {"count": 1, "shortest_Å": 1.39, "mean_Å": 1.39}, "Si": {"count": 1, "shortest_Å": 2.05, "mean_Å": 2.05}, "Zr": {"count": 2, "shortest_Å": 2.6, "mean_Å": 2.65}}, "charge_e": 0.06, "volume_Å³": 12.9, "moment_μB": 0.0}, "jump_Å": 1.96, "neighbours_left_behind": 4, "other_atoms_that_moved_over_1_Å": ["N 1.2", "N 1.0"], "band": [[0.0, 0.0], [0.3, 0.65], [0.8, 0.73], [1.0, 0.55], [1.1, 0.6], [1.2, 1.03], [1.5, 1.39], [1.7, 1.26], [1.8, 1.33], [1.9, 1.32], [2.0, 1.25]], "other_bands'_tops_eV": ["1.66", "1.95 (unfinished)", "1.95 (unfinished)", "1.99 (unfinished)", "2.29 (unfinished)"], "moved_with_spin": false, "rise_in_the_cell's_pressure_from_start_to_top_GPa": 0.05}}, {"cell": 3, "solution_energy_eV": {"r²SCAN": 0.96, "PBEsol": 0.52, "RPBE": 0.86}, "barrier_eV": {"r²SCAN": 0.38, "PBEsol": 0.54, "RPBE": 0.42}, "top_over_the_element_eV": {"r²SCAN": 1.34, "PBEsol": 1.06, "RPBE": 1.28}, "end_over_start_eV": {"r²SCAN": -1.12, "PBEsol": -0.85, "RPBE": -0.85}, "log10_of_the_hop's_rate_per_s": {"100 °C": {"r²SCAN": 7.8, "PBEsol": 5.6, "RPBE": 7.2, "spread": 2.2}, "400 °C": {"r²SCAN": 10.3, "PBEsol": 9.1, "RPBE": 10.0, "spread": 1.2}}, "in_r²SCAN": {"start's_distance_from_the_void_Å": 2.3, "at_the_start": {"neighbours": {"N": {"count": 2, "shortest_Å": 1.5, "mean_Å": 1.51}, "Si": {"count": 1, "shortest_Å": 2.15, "mean_Å": 2.15}, "Zr": {"count": 3, "shortest_Å": 2.45, "mean_Å": 2.49}}, "charge_e": 0.89, "volume_Å³": 8.2, "moment_μB": 0.0, "atoms_near": "N 1.47 0.08 -0.29; N -0.70 -1.36 -0.11; Si -1.09 1.22 1.40; Zr 1.40 -1.97 0.40; Zr -1.55 -0.39 -1.89; Zr 1.49 1.76 1.08; Zr -2.17 -1.44 1.64; Si 0.97 -2.62 -2.20; N -2.73 1.31 -1.89; N -0.57 0.26 -3.54"}, "host_atoms_displaced_over_1_Å_at_the_start": {}, "rise_in_the_cell's_pressure_on_insertion_GPa": 0.31, "estimated_change_at_a_relaxed_volume_eV": {"solution_energy": 0.0, "barrier": 0.0}, "at_the_top": {"neighbours": {"N": {"count": 1, "shortest_Å": 1.43, "mean_Å": 1.43}, "Si": {"count": 1, "shortest_Å": 2.17, "mean_Å": 2.17}, "Zr": {"count": 3, "shortest_Å": 2.4, "mean_Å": 2.51}}, "charge_e": 0.38, "volume_Å³": 10.5, "moment_μB": 0.0, "atoms_near": "N 1.42 -0.16 -0.10; N -0.86 -1.89 0.19; Si -1.12 0.84 1.66; Zr -1.63 -0.78 -1.59; Zr 1.46 1.43 1.44; Zr 1.19 -2.23 0.68; N -0.69 -0.11 -3.26; N -2.84 0.91 -1.59; Zr -2.26 -1.84 1.90"}, "moving_most_across_the_top": "the guest", "at_the_end": {"neighbours": {"N": {"count": 1, "shortest_Å": 1.45, "mean_Å": 1.45}, "Si": {"count": 1, "shortest_Å": 1.93, "mean_Å": 1.93}, "Zr": {"count": 3, "shortest_Å": 2.46, "mean_Å": 2.55}}, "charge_e": -0.55, "volume_Å³": 13.0, "moment_μB": 0.0}, "jump_Å": 2.41, "neighbours_left_behind": 4, "other_atoms_that_moved_over_1_Å": [], "band": [[0.0, 0.0], [0.5, 0.4], [0.9, -0.08], [1.1, -0.32], [1.2, -0.45], [1.6, -0.01], [2.4, -0.77], [2.4, -0.95], [2.4, -1.06], [2.5, -1.08], [2.4, -1.18]], "other_bands'_tops_eV": ["0.40", "0.40", "0.42", "0.72 (unfinished)"], "moved_with_spin": false, "rise_in_the_cell's_pressure_from_start_to_top_GPa": 0.05}}], "run_times": ["a search for paths on the learned potential PET-MAD-S 1.6 (113 atoms): 3,794 s on 16 vCPUs (AMD EPYC).", "r²SCAN relaxations and elastic bands in our DFT code, for a guest in a void, 12 runs (113 atoms): 40 to 123 s each on one H100.", "searches for saddles and their ends with a learned potential, and not DFT, 6 runs (113 atoms): 69 to 189 s each on one shared H100.", "searches for lower electronic states, and single points in r²SCAN, PBEsol and RPBE, in our DFT code, 7 runs (112 to 113 atoms): 27 to 139 s each on one H100.", "r²SCAN relaxation of an element's crystal in our DFT code (12 atoms): 8 s on 8 vCPUs (AMD EPYC).", "PBEsol relaxation of an element's crystal in our DFT code (12 atoms): 7 s on 8 vCPUs (AMD EPYC).", "RPBE relaxation of an element's crystal in our DFT code (12 atoms): 7 s on 8 vCPUs (AMD EPYC).", "searches for lower electronic states, and single points in r²SCAN, PBEsol and RPBE, in our DFT code, 3 runs (112 atoms): 25 to 44 s each on one H200."]}